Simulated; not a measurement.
{"formula": "SrYPt2As2", "space_group": "P6_3/mmc", "property": "phonon-limited electrical resistivity", "method": {"name": "Harmonic phonons and their coupling to the electrons by linear response in PBEsol, with spin–orbit coupling, and then the Boltzmann equation, whose result our own script scales to the converged plasma energy", "program": "dft", "known_error": "In our tests on 16 heavy metals it gave 0.6 to 1.3 times the measured resistivities, and typically 0.85 times."}, "notes": ["The mesh of phonons stands for a supercell 13 Å wide. The electrons' smearing of 0.4 eV, with which the phonons were calculated, can hide a weak charge-density wave. For the sums over the Fermi surface, the phonons and their coupling were interpolated onto a much denser mesh.", "The resistivity that is given without an axis is the inverse of the conductivity's mean over directions, the mean free path is a mean too, and the plasma energy a root mean square.", "In our tests on 19 superconductors, which were without spin–orbit coupling, λ in PBEsol missed the value inferred from experiment by a factor of 1.4 on average.", "It's in PBEsol since we don't run r²SCAN's linear response with spin–orbit coupling."], "caution": "Some of these results are doubtful; see the notes after them.", "structure": {"cell": {"a": 4.267, "c": 16.742}, "sites": [["Sr", "2b", 0, 0, 0.25], ["Y", "2a", 0, 0, 0], ["Pt", "4f", "1/3", "2/3", 0.1111], ["As", "4f", "1/3", "2/3", 0.6194]], "relaxed_in": "r²SCAN", "starting_structure": "a calculated one, made by putting other elements into a structure from the Materials Project or the Crystallography Open Database and relaxing it with the learned potential PET-OMat"}, "values": {"resistivity_300K_microohm_cm": 39, "resistivity_by_axis_300K_microohm_cm": {"a": 28, "c": 180}, "resistivity_rise_300K_percent_per_K": 0.35, "resistivity_77K_microohm_cm": 7.9, "resistivity_of_8nm_wire_along_best_of_three_axes_300K_microohm_cm": 40, "current_weighted_mean_free_path_300K_nm": 5.4, "drude_lifetime_300K_fs": 9.2, "electronic_thermal_conductivity_by_wiedemann_franz_300K_W_per_m_K": 19, "plasma_energy_eV": 3.7, "plasma_energy_by_axis_eV": {"a": 4.3, "c": 1.9}, "root_mean_square_fermi_speed_1e6_m_per_s": 0.57, "states_of_both_spins_at_fermi_level_per_eV_per_atom": 0.35, "electron_phonon_coupling_lambda": 0.47, "transport_electron_phonon_coupling": 0.45, "phonon_energy_below_which_half_of_the_transport_coupling_lies_meV": 9.2, "phonon_energy_below_which_half_of_the_resistivity_at_77K_lies_meV": 8.9}, "ground_state": {"method": "r²SCAN", "program": "dft", "energy_above_hull_meV_per_atom": 0, "magnetic_order": "none"}, "notes_on_the_results": {"notes": ["The values aren't for the structure given, but for the one to which it relaxes again in PBEsol without spin–orbit coupling, where its volume is 2.6% smaller.", "In μΩ cm, the resistivity is 1207 times the transport coupling, λ_tr, over the square of the plasma energy in eV, times 0.98 for how fully 300 K excites the phonons, and times 0.99 for the rest: the current favours the states that scatter least, and the bands change within kT of the Fermi level. The rise with temperature and the value at 77 K are by Ziman's formula, which at 77 K lay 10 to 80% above the full Boltzmann equation in our tests.", "The wire is a square one along a, the best of three directions at right angles, whose walls scatter every electron diffusely. Wires in other directions may differ: in our two tests on cubic metals, they gave up to 7% more in NiAl, and about twice as much in ReO₃.", "The mean free path isn't scaled to the converged plasma energy, and its convergence with the mesh for the Fermi surface wasn't checked. With an eighth of the points on the mesh for the Fermi surface, the resistivity comes out within 1%, and changes by up to 3% along single directions, and the wire's differs by under 1%. The full mesh's density of states is within 3% of the converged one. The phonons' own mesh wasn't refined. The phonons were calculated directly at none of the wavevectors that would double the primitive cell, so an instability there could be missed."]}, "run_times": {"this_property": ["PBEsol single point, 2 runs (12 atoms): 14 s (54 k-points) and 17 s (432 k-points) on 4 vCPUs (Intel Xeon).", "PBEsol relaxation (12 atoms, 243 k-points, 5 steps): 39 s on 4 vCPUs (Intel Xeon).", "PBEsol+SOC DFPT electron–phonon coupling with its ground state, Boltzmann resistivity and Eliashberg equations (12 atoms, 243 k-points, 9-point q-mesh, 4,608-point fine k- and q-mesh): 2.7 h on 60 vCPUs (Intel Xeon).", "Together these used 162 vCPU-hours."]}}